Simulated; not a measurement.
{"material": "amorphous SiO₂/largely crystalline HfO₂ with an oxide layer of 50% Al and 50% Be, at 3.6×10¹⁴ cations/cm²", "family": "thinner and thicker dipole layers between amorphous silica and largely crystalline hafnia", "design": {"dopant": "Be", "codopant": "Al", "share": 50, "cations": 4}, "added_cations_1e14_per_cm2": {"Al": 1.81, "Be": 1.81}, "method": "Learned potentials made this structure. NEP89 quenched the two films, and PET-MAD relaxed them, and then, with every mass set to 25 u, melted the middle of the stack at 5000 K, held it at 3200 K for 4.5 ps, cooled it to 1400 K in 9 ps and then to 100 K, and relaxed it. r²SCAN at 500 eV (PAW, Γ point, dipole correction) then relaxed it for up to 12 steps, towards 0.12 eV/Å. Atoms tagged 0 stayed where the potentials put them, and those tagged 2 moved as one body. The undoped stacks' and crystalline oxides' values were calculated beforehand in the DFT code, with the same PAW files. A threshold shift is the vacuum step of a blank, which is the same stack with a layer of HfO₂, less this stack's. The blank's layer has as many cations as this one. What HSE06 adds to the blank is taken from a blank with eight. No cell was tested for whether bonds still join the silica to the hafnia.", "check_against_measurements": "At this dose the method failed its check. With La, Al and Y, mean shifts from the blank were 0.165 V off, where predicting no shift gives 0.166, though the three came out in the measured order. From the stack with no layer, which wasn't the check's zero, they were 0.05 V off. The measured values were interpolated or scaled from other doses, and the other elements and quantities are unchecked at this one. Measured with Al alone, in other stacks: +40 mV for each 10¹⁴/cm² (Suarez-Segovia et al., IEEE Electron Device Letters), and +0.12 V for 0.56 nm of its oxide (Zheng et al., IEEE Transactions on Electron Devices, 2022). No measured shift was compared for Be.", "limits": "There is no silicon channel, gate metal or fixed charge, and the layer was put at the interface by hand. The potentials have no explicit long-range electrostatics. PET-MAD's energies favour large dipoles more than r²SCAN's do, so it probably exaggerates differences between layers. The slab's free faces can set its gap. The melt's height is fixed by an assumed volume for each oxide, which the added thickness mostly repeats.", "note": "This is one small glass. Its step scatters from glass to glass by 0.6 to 1.2 V, depending on the layer, so only the mean of many is a prediction. A state's shares are as the DFT code divides it among the atoms, and another division would give other shares.", "zero_of_the_shifts": "The blank only adds HfO₂ to HfO₂, which should shift nothing, yet its vacuum step lies 0.21 ± 0.05 V from that of the stack with no layer, for an unknown cause. So the zero of these shifts is unsure by about that much, and those from the blank were mostly more negative than the measured ones.", "threshold_shift_of_all_cells_V": {"mean": 0.135, "standard_error": 0.071, "cells": 126, "mean_from_the_stack_with_no_layer": 0.341}, "r2SCAN": {"vacuum_step_hafnia_less_silica_eV": 1.186, "slab_gap_eV": 1.724, "highest_filled_state_shares": {"O": 0.96, "Si": 0.0, "Hf": 0.04, "Al": 0.0, "Be": 0.0}, "lowest_empty_state_shares": {"O": 0.53, "Si": 0.46, "Hf": 0.0, "Al": 0.0, "Be": 0.0}, "threshold_shift_V": -1.849, "largest_force_left_eV_per_angstrom": 0.069, "dopants": {"Al": {"effective_coordination_number": 3.85, "oxygen_bond_angstrom": 1.786, "share_of_its_oxygens_on_Si": 0.62, "share_of_its_oxygens_on_Hf": 0.5}, "Be": {"effective_coordination_number": 2.35, "oxygen_bond_angstrom": 1.531, "share_of_its_oxygens_on_Si": 0.67, "share_of_its_oxygens_on_Hf": 0.33}}, "Si_O_Si_bridges": 38, "oxygens_on_one_Si": 20, "O_O_bonds": 0}, "structure_from_the_learned_potentials": {"cell_angstrom": [10.5, 10.5, 27.0], "elements": "O Si Si O Si Si O O O O O O O O Si Si O Si O O Si O Si O O O O O O O O O Si Si Si Si O Si O O O O O O O O O Si Si Si O O Si O Si Si Si O O Si O Si O O O O O O O O Si O O O O Hf O Hf Hf O O Hf O O Hf O O O O O O O O O Hf O O O O Hf Hf O Hf Hf Hf O O Hf O Hf O O Hf Hf Hf O Hf O Hf Hf O Hf O O O O O O O O O O O O Hf O O Hf O O Hf Hf O O O O O Al Be O O Al Be", "tags": "001111010100100111101010100001111000001110011111100001000101111000001001212112212111211222221112121212211222212222211212111111122121111222211212111111111", "positions_angstrom": [[3.792, 8.636, 7.499], [7.759, 6.128, 5.766], [9.01, 1.034, 8.869], [10.125, 10.306, 15.519], [0.032, 8.724, 8.788], [5.287, 0.794, 13.355], [2.529, 9.743, 5.57], [4.101, 5.06, 9.656], [0.84, 8.974, 7.373], [9.655, 7.316, 8.899], [9.82, 1.981, 7.901], [0.315, 0.647, 5.881], [0.965, 8.502, 10.056], [5.934, 2.507, 5.475], [5.158, 8.145, 8.24], [6.889, 4.317, 14.824], [9.527, 6.168, 11.715], [3.13, 1.326, 8.928], [5.677, 4.705, 13.593], [5.305, 6.587, 7.858], [0.862, 3.772, 15.187], [7.894, 6.068, 7.377], [2.95, 4.188, 10.391], [7.062, 10.428, 5.43], [6.5, 3.088, 9.512], [6.581, 5.103, 5.318], [7.075, 1.338, 7.627], [5.059, 8.904, 5.192], [7.426, 7.683, 5.357], [5.047, 8.488, 9.79], [2.492, 9.374, 15.916], [6.224, 0.517, 10.046], [7.952, 3.468, 10.164], [0.003, 4.905, 5.904], [1.467, 10.311, 6.654], [2.9, 5.617, 5.699], [6.392, 8.9, 7.497], [5.436, 4.038, 5.783], [3.594, 4.05, 11.856], [1.57, 5.012, 10.336], [8.657, 1.938, 10.105], [0.161, 3.307, 5.751], [8.515, 2.015, 5.578], [1.836, 6.932, 12.511], [3.575, 3.192, 14.272], [0.771, 9.411, 18.139], [2.76, 2.768, 9.568], [8.157, 5.447, 12.2], [6.042, 1.634, 8.93], [7.073, 1.446, 6.009], [10.377, 5.223, 7.503], [4.625, 1.343, 8.207], [3.629, 8.592, 5.863], [8.701, 4.683, 9.37], [6.535, 8.962, 5.858], [9.963, 1.967, 6.281], [4.356, 5.309, 8.122], [4.426, 10.312, 12.262], [9.2, 5.596, 5.183], [4.527, 3.563, 13.082], [3.244, 0.288, 10.21], [1.645, 6.342, 14.021], [9.44, 10.014, 8.943], [1.372, 5.433, 5.231], [4.016, 4.548, 5.112], [2.956, 5.472, 7.324], [5.168, 4.098, 7.398], [2.117, 0.875, 7.728], [1.189, 4.752, 13.926], [3.246, 7.139, 5.291], [9.157, 5.873, 8.356], [7.755, 2.954, 14.668], [4.262, 7.472, 21.888], [2.198, 3.876, 16.161], [0.764, 10.286, 21.844], [5.98, 10.09, 17.653], [4.128, 9.015, 18.222], [0.764, 3.666, 20.354], [4.264, 8.918, 20.366], [9.335, 2.096, 17.194], [6.016, 5.081, 19.872], [2.476, 5.032, 17.815], [4.62, 6.158, 17.304], [5.703, 3.598, 15.953], [4.263, 3.665, 20.356], [8.424, 8.244, 15.337], [6.71, 0.045, 13.436], [6.016, 10.331, 19.882], [0.763, 5.032, 21.828], [7.762, 10.286, 21.843], [7.766, 5.033, 21.829], [2.514, 5.08, 19.873], [7.847, 4.027, 18.221], [7.745, 9.117, 18.239], [1.44, 0.355, 14.858], [7.761, 2.228, 21.884], [8.138, 5.339, 13.838], [7.761, 7.473, 21.887], [5.366, 2.247, 12.6], [6.013, 6.328, 21.458], [6.722, 8.962, 14.682], [4.262, 2.226, 21.887], [0.764, 8.92, 20.369], [2.593, 10.318, 17.77], [8.79, 1.484, 15.526], [2.514, 2.551, 20.071], [9.514, 7.805, 20.077], [7.764, 8.919, 20.367], [9.512, 10.332, 19.887], [6.006, 4.776, 17.642], [6.013, 7.805, 20.076], [2.513, 10.332, 19.884], [9.513, 6.326, 21.459], [9.512, 1.084, 21.468], [2.513, 6.328, 21.458], [9.617, 7.095, 17.275], [9.192, 6.366, 15.519], [0.764, 2.228, 21.883], [9.472, 9.015, 17.205], [6.013, 1.08, 21.465], [2.197, 1.338, 16.493], [0.747, 6.678, 10.992], [0.346, 7.041, 14.663], [2.094, 6.837, 17.316], [10.081, 4.466, 16.033], [8.062, 3.878, 11.69], [4.193, 3.728, 18.106], [9.513, 2.553, 20.073], [4.268, 10.284, 21.84], [1.869, 0.261, 12.951], [4.265, 5.032, 21.829], [3.055, 6.607, 14.736], [0.384, 2.268, 14.752], [4.54, 0.994, 17.516], [3.632, 7.627, 16.327], [9.514, 5.08, 19.871], [6.012, 2.552, 20.072], [7.762, 3.667, 20.354], [2.514, 7.806, 20.076], [5.457, 8.783, 16.186], [3.956, 2.443, 16.114], [2.513, 1.083, 21.466], [7.33, 0.212, 16.184], [0.764, 7.472, 21.888], [4.536, 0.882, 14.771], [5.828, 7.542, 13.76], [6.844, 6.202, 11.712], [9.568, 3.753, 17.73], [5.955, 6.317, 12.936], [7.222, 5.455, 16.016], [0.742, 3.995, 18.312], [4.911, 10.003, 10.578], [2.897, 0.162, 11.904]]}, "structure_after_r2SCAN": {"cell_angstrom": [10.5, 10.5, 27.0], "elements": "O Si Si O Si Si O O O O O O O O Si Si O Si O O Si O Si O O O O O O O O O Si Si Si Si O Si O O O O O O O O O Si Si Si O O Si O Si Si Si O O Si O Si O O O O O O O O Si O O O O Hf O Hf Hf O O Hf O O Hf O O O O O O O O O Hf O O O O Hf Hf O Hf Hf Hf O O Hf O Hf O O Hf Hf Hf O Hf O Hf Hf O Hf O O O O O O O O O O O O Hf O O Hf O O Hf Hf O O O O O Al Be O O Al Be", "tags": "001111010100100111101010100001111000001110011111100001000101111000001001212112212111211222221112121212211222212222211212111111122121111222211212111111111", "positions_angstrom": [[3.792, 8.636, 7.499], [7.759, 6.128, 5.766], [9.098, 1.039, 8.939], [10.013, 10.29, 15.559], [0.065, 8.702, 8.804], [5.323, 0.819, 13.39], [2.529, 9.743, 5.57], [4.092, 5.037, 9.648], [0.84, 8.974, 7.373], [9.641, 7.331, 8.865], [9.82, 1.981, 7.901], [0.315, 0.647, 5.881], [1.007, 8.445, 10.052], [5.934, 2.507, 5.475], [5.158, 8.145, 8.24], [6.803, 4.309, 14.881], [9.5, 6.171, 11.719], [3.138, 1.309, 8.944], [5.61, 4.711, 13.63], [5.305, 6.587, 7.858], [0.764, 3.745, 15.229], [7.894, 6.068, 7.377], [2.942, 4.169, 10.402], [7.062, 10.428, 5.43], [6.541, 3.068, 9.513], [6.581, 5.103, 5.318], [7.075, 1.338, 7.627], [5.059, 8.904, 5.192], [7.426, 7.683, 5.357], [5.049, 8.496, 9.785], [2.38, 9.35, 15.955], [6.231, 0.499, 10.04], [7.977, 3.471, 10.192], [0.003, 4.905, 5.904], [1.467, 10.311, 6.654], [2.9, 5.617, 5.699], [6.392, 8.9, 7.497], [5.436, 4.038, 5.783], [3.579, 4.022, 11.859], [1.563, 4.998, 10.334], [8.716, 1.952, 10.148], [0.161, 3.307, 5.751], [8.515, 2.015, 5.578], [1.805, 6.874, 12.549], [3.51, 3.131, 14.278], [0.664, 9.422, 18.163], [2.751, 2.756, 9.563], [8.14, 5.441, 12.24], [6.053, 1.62, 8.932], [7.073, 1.446, 6.009], [10.377, 5.223, 7.503], [4.625, 1.343, 8.207], [3.629, 8.592, 5.863], [8.71, 4.677, 9.36], [6.535, 8.962, 5.858], [9.963, 1.967, 6.281], [4.356, 5.309, 8.122], [4.439, 10.342, 12.29], [9.2, 5.596, 5.183], [4.483, 3.548, 13.123], [3.258, 0.273, 10.215], [1.575, 6.298, 14.075], [9.517, 10.022, 8.993], [1.372, 5.433, 5.231], [4.016, 4.548, 5.112], [2.956, 5.472, 7.324], [5.168, 4.098, 7.398], [2.117, 0.875, 7.728], [1.119, 4.713, 13.961], [3.246, 7.139, 5.291], [9.157, 5.873, 8.356], [7.668, 2.952, 14.693], [4.147, 7.455, 21.923], [2.106, 3.842, 16.187], [0.65, 10.269, 21.878], [5.868, 10.05, 17.694], [4.001, 8.999, 18.24], [0.649, 3.649, 20.388], [4.15, 8.901, 20.401], [9.251, 2.073, 17.226], [5.901, 5.064, 19.907], [2.372, 4.99, 17.858], [4.546, 6.165, 17.355], [5.616, 3.608, 15.979], [4.148, 3.648, 20.39], [8.328, 8.23, 15.364], [6.742, 0.06, 13.442], [5.901, 10.314, 19.917], [0.648, 5.014, 21.863], [7.647, 10.268, 21.878], [7.651, 5.016, 21.863], [2.399, 5.063, 19.907], [7.743, 4.0, 18.243], [7.611, 9.069, 18.273], [1.329, 0.312, 14.901], [7.646, 2.211, 21.919], [8.086, 5.347, 13.866], [7.646, 7.455, 21.922], [5.368, 2.265, 12.622], [5.898, 6.311, 21.493], [6.644, 8.974, 14.721], [4.147, 2.209, 21.921], [0.649, 8.902, 20.404], [2.484, 10.322, 17.812], [8.693, 1.472, 15.566], [2.4, 2.534, 20.106], [9.399, 7.788, 20.112], [7.649, 8.902, 20.402], [9.398, 10.314, 19.922], [5.908, 4.776, 17.693], [5.898, 7.788, 20.11], [2.398, 10.315, 19.919], [9.398, 6.309, 21.493], [9.397, 1.067, 21.502], [2.398, 6.31, 21.493], [9.544, 7.114, 17.316], [9.108, 6.369, 15.581], [0.649, 2.211, 21.918], [9.358, 9.03, 17.269], [5.898, 1.063, 21.5], [2.124, 1.312, 16.474], [0.74, 6.645, 11.035], [0.259, 7.008, 14.665], [1.998, 6.792, 17.353], [9.986, 4.447, 16.064], [8.109, 3.872, 11.712], [4.102, 3.705, 18.112], [9.398, 2.536, 20.108], [4.153, 10.267, 21.875], [1.841, 0.226, 12.99], [4.15, 5.014, 21.864], [2.982, 6.578, 14.787], [0.282, 2.248, 14.771], [4.44, 0.974, 17.546], [3.529, 7.614, 16.394], [9.4, 5.063, 19.906], [5.897, 2.535, 20.107], [7.647, 3.65, 20.389], [2.399, 7.789, 20.111], [5.367, 8.748, 16.206], [3.892, 2.427, 16.157], [2.399, 1.065, 21.501], [7.242, 0.195, 16.234], [0.649, 7.455, 21.922], [4.598, 0.882, 14.813], [5.817, 7.573, 13.705], [6.812, 6.141, 11.707], [9.464, 3.728, 17.783], [5.946, 6.302, 12.956], [7.144, 5.454, 16.051], [0.641, 3.958, 18.337], [4.921, 9.998, 10.616], [2.905, 0.15, 11.994]]}, "run_times": ["melt and quench of 2 cells with the learned potential PET-MAD, 64 runs (153 atoms): 2,022 to 5,559 s each on 4 vCPUs (AMD EPYC, Intel Xeon).", "r²SCAN relaxation, 128 runs (153 atoms): 87 to 717 s each on 16 vCPUs (AMD EPYC, Intel Xeon).", "HSE06 single point, 4 runs (153 atoms): 352 to 826 s each on 16 vCPUs (AMD EPYC, Intel Xeon)."]}